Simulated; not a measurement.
{"formula": "Ag2HgSnTe2S2", "space_group": "C2", "property": "dielectric response", "method": {"name": "r²SCAN perturbation theory for the field, and r²SCAN+rVV10 finite displacements for the vibrations, at 0 K", "program": "dft", "known_error": "In our tests against measurements, in r²SCAN, electronic permittivities were typically 5% off (81 crystals)."}, "notes": ["The remaining notes are on the crystal's structure and ground state.", "The ground state's two gaps alone don't show whether spin–orbit coupling has inverted the bands.", "r²SCAN+rVV10 puts Cu's and Ag's filled d levels too high, so such a compound's gap is typically 0.6 to 1.1 eV too narrow, and can close."], "caution": "Some of these results are doubtful; see the notes after them.", "structure": {"cell": {"a": 13.695, "b": 6.025, "c": 6.037, "beta": 115.1}, "sites": [["Ag", "4c", 0.247, 0, 0.3164], ["Hg", "2a", 0, 0.5451, 0], ["Sn", "2b", 0, 0.0584, 0.5], ["Te", "4c", 0.1405, 0.7852, 0.8666], ["S", "4c", 0.1143, 0.2687, 0.3588]], "relaxed_in": "r²SCAN+rVV10", "starting_structure": "a calculated one from the Open Quantum Materials Database"}, "values": {"static_permittivity": null, "electronic_permittivity": null, "ionic_permittivity": null, "refractive_index": null, "principal_refractive_indices": null, "birefringence": null, "reflectance_below_the_gap": null, "electronic_polarisability_Å3_per_formula_unit": null, "static_permittivity_tensor": null, "electronic_permittivity_tensor": null, "born_charges_e": null, "infrared_active_frequencies_cm-1": null, "permittivity_that_each_adds": null, "other_optical_frequencies_cm-1": null, "highest_polar_longitudinal_frequency_cm-1": null}, "ground_state": {"method": "r²SCAN+rVV10", "program": "dft", "energy_above_hull_meV_per_atom": 59, "magnetic_order": "none"}, "notes_on_the_results": {"notes": ["The numbers that follow are only as calculated, and are too unsure to count as results. In r²SCAN+rVV10 the least direct gap is only 0.25 eV, under our limit of 0.3 eV, below which the response to a field may not be converged.", "Electronic permittivity ε∞, with the ions held: 11.56 along b, and from 10.22 to 11.41 in the plane of a and c, with a mean of 11.06. Well below the gap and above the vibrations, the mean gives a refractive index of 3.326, and the birefringence is 0.204. The least direct gap is only 0.25 eV in r²SCAN, whose gaps are usually too narrow, so the electronic permittivity and the figures that follow from it may be too large. In our tests r²SCAN's ε∞ was 7% above measurement in GaAs, but 29% in Cu₂O, whose band edge has d states.", "Born charges in e, as means over directions: Ag +1.20, Hg +2.81 (principal values +2.33, +2.96 and +3.15), Sn +3.08, Te −1.58 (principal values −2.38, −1.59 and −0.76), S −2.57 (principal values −3.81, −2.29 and −1.61).", "Static permittivity, with the ions free and the cell held: 18.2 along b, and from 14.2 to 17.1 in the plane of a and c, with a mean of 16.5. Of the 5.44 that the ions add to the mean permittivity, 0.74 comes from the vibration at 36 cm⁻¹ (kinetic energy 70% Ag, 12% S and 11% Hg), 0.65 from that at 21 cm⁻¹ (43% Hg, 34% Ag and 19% Te) and 0.55 from that at 110 cm⁻¹ (42% Ag, 19% Te, 16% Hg and 15% Sn). The polar vibrations' mean frequency, weighted by what each adds and taken over inverse squares, is 46 cm⁻¹.", "Optical vibrations at Γ, without the longitudinal shift, run from 21 to 326 cm⁻¹, and number 21. The lowest optical vibration's kinetic energy is 43% Hg, 34% Ag and 19% Te, and the highest one's 79% S and 21% Sn. With the field that a long polar wave brings, the highest frequency in any direction is 340 cm⁻¹.", "Spin–orbit coupling may invert the bands, and these values, which leave it out, could then be far off."]}, "run_times": {"this_property": ["r²SCAN+rVV10 finite-difference Γ-point phonons with their ground state (8 atoms, 200 k-points): 3.4 min on 16 vCPUs (AMD EPYC).", "r²SCAN DFPT permittivity and Born charges with their ground state (8 atoms, 200 k-points, 600-point k-mesh for the density and further k-points of its own for the field's response): 2.8 min on 16 vCPUs (AMD EPYC).", "Together these used 98 vCPU-minutes."]}}